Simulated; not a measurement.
{"formula": "Ca4Au5Ge2", "space_group": "P2/m", "property": "plasma frequency and Fermi velocity", "method": {"name": "r²SCAN", "program": "The DFT code and BoltzTraP2 26.3.1", "known_error": "In our tests on 28 metals, its plasma frequencies missed the measured ones by 13% in the median and were mostly too high, most of all in the magnets Fe and FeSn, at 1.7 and 2.6 times the measured."}, "notes": ["BoltzTraP2 interpolated the bands from 1760 irreducible k-points. The sums over the Fermi surface are at 300 K, without spin–orbit coupling. The plasma frequency is Drude's, unscreened. All electrons are taken to have one mean free path λ, which isn't calculated. Correlations that make electrons heavier are left out."], "structure": {"cell": {"a": 7.045, "b": 4.158, "c": 8.493, "beta": 94.26}, "sites": [["Ca", "2m", 0.2488, 0, 0.5911], ["Ca", "2m", 0.2828, 0, 0.1229], ["Au", "1b", 0, 0.5, 0], ["Au", "2n", 0.0513, 0.5, 0.3345], ["Au", "2n", 0.3454, 0.5, 0.8602], ["Ge", "2n", 0.4248, 0.5, 0.3658]], "relaxed_in": "r²SCAN", "starting_structure": "a calculated one from the Alexandria database"}, "values": {"plasma_frequency_eV": 3.75, "rms_fermi_velocity_1e5_m_per_s": 5.51, "resistivity_times_mean_free_path_1e-16_ohm_m2": 21.0, "lowest_plasma_frequency_eV": 3.43, "highest_plasma_frequency_eV": 4.0, "resistivity_times_mean_free_path_along_best_axis_1e-16_ohm_m2": 19.4, "resistivity_times_mean_free_path_along_worst_axis_1e-16_ohm_m2": 23.8}, "ground_state": {"method": "r²SCAN", "program": "dft", "energy_above_hull_meV_per_atom": 91, "magnetic_order": "none"}, "notes_on_the_results": {"notes": ["The plasma frequency is 4.00 eV at 10° from [10−1], 3.81 along b and 3.43 at 21° from [101], with a root mean square of 3.75. On their own k-mesh, these sums have 0.40 states per eV and atom at the Fermi level.", "The resistivity times λ is 19.4 × 10⁻¹⁶ Ω m² along [10−1], 20.4 along b and 23.8 at 12° from [101], with a harmonic mean of 21.0."]}, "run_times": {"this_property": ["r²SCAN single point with band energies, 8 runs (11 atoms, 192 k-points): from 16 s (bands at 95 k-points) to 60 s (bands at 237 k-points) on 16 vCPUs (Intel Xeon), summing to 4.9 min.", "BoltzTraP2, band interpolation and Boltzmann transport, 4 runs (11 atoms, 6 bands): from 3 s (95 irreducible k-points) to 14 s (1,760 irreducible k-points) on 4 vCPUs (AMD EPYC), summing to 25 s.", "Together these used 80 vCPU-minutes."]}}